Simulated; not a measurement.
{"formula": "La3Pd4Sb4", "space_group": "Immm", "property": "optical response and colour of a metal", "method": {"name": "r²SCAN", "program": "dft", "known_error": "In our tests on 21 metals, its reflectance near 633 nm missed the measured one by 4 percentage points in the median, but by 19 to 28 in copper, TiN and AuAl₂, and in an earlier test by 38 in VN."}, "notes": ["The spectrum is that of independent particles, without local fields or spin–orbit coupling. The free electrons' damping isn't calculated, but taken as 0.1 eV. The transitions between bands are smeared by 0.1 eV, and their lifetimes, which would smooth peaks and dips, are left out.", "A reflectance is a flat surface's at normal incidence, and the colour is that of its mirror reflection in daylight. They and ε are means over polarisations. The film is free-standing and has that mean ε, and the sunlight is AM1.5G. The sphere is far smaller than the wavelength, and a value for a range is a mean over photon energy.", "r²SCAN misplaces the f levels of La, so the transitions from or to them are unreliable.", "The lowest plasmon is taken as the first energy at which ε₁ rises through zero with an ε₂ under 2, or under 5 if that zero is sharp. The strongest peak of energy loss can lie far higher. Over 8 eV ε₁ often grazes zero, so the plasmon can be many eV wide, and another zero could have counted. Its energy hasn't been tested against measurement."], "structure": {"cell": {"a": 4.412, "b": 4.628, "c": 26.568}, "sites": [["La", "2a", 0, 0, 0], ["La", "4j", 0.5, 0, 0.3454], ["Pd", "4i", 0, 0, 0.2529], ["Pd", "4j", 0.5, 0, 0.0957], ["Sb", "4i", 0, 0, 0.4458], ["Sb", "4j", 0.5, 0, 0.1942]], "relaxed_in": "r²SCAN", "starting_structure": "a calculated one from the Alexandria database"}, "values": {"unscreened_plasma_energy_of_free_electrons_eV": 2.38, "least_unscreened_plasma_energy_over_polarisations_eV": 1.46, "polarisation_of_plasmon_and_onset": "along b", "lowest_plasmon_eV": 12.85, "interband_onset_eV": null, "reflectance_percent": {"450 nm": 41, "550 nm": 43, "633 nm": 47, "650 nm": 48}, "permittivity_at_633_nm": {"ε1": 3.2, "ε2": 15}, "interband_ε2": {"0.5 eV": 38, "0.75 eV": 30, "1 eV": 25, "1.25 eV": 19, "1.5 eV": 15, "2 eV": 14, "3 eV": 14, "5 eV": 7.8}, "colour_CIELAB": {"L*": 72, "a*": 3, "b*": 2, "C*": 4}, "sunlight_absorbed_by_an_opaque_piece_percent": 53, "daylight_through_a_10_nm_film_percent": 34, "width_of_hyperbolic_range_eV": 0.0, "absorption_of_a_small_sphere_in_water_um2_per_um3": {"400 to 700 nm": 16, "700 to 1350 nm": 5.7}, "mean_interband_ε2_from_800_to_2500_nm": 24}, "ground_state": {"method": "r²SCAN", "program": "dft", "energy_above_hull_meV_per_atom": 39, "magnetic_order": "none"}, "notes_on_the_results": {"notes": ["The free electrons' plasma energy is 2.38 eV (2.7 along a, 2.8 along b and 1.5 along c). The plasmon is given for light polarised along b, where the crystal conducts best. That polarisation's ε₁ first rises through zero at 0.77 eV, but with an ε₂ of 18 that is too damped to count as a plasmon. The lowest zero that is sharp, or has little loss, is the plasmon at 12.85 eV.", "For light polarised along b, the ε₂ of the transitions between bands is already over 1 at 0.3 eV, the lowest energy that is looked at, so no onset is given. A clear window, in which it stays under 1 just above the plasmon, is looked for only where the plasmon lies under 5 eV.", "At 633 nm, by axis, ε is 7.9 + 13i along a, 4.4 + 17i along b and −2.6 + 15i along c. Depending on the polarisation, it reflects 40% along a, 47% along b and 53% along c, a contrast of 12 points by the unrounded values.", "The absorption of a small sphere of it in water has no strong, clear peak between 0.5 and 5 eV, but rises to 51 μm² per μm³ by 5 eV. The sphere's plasmon needs ε₁ near −3.5 and a small ε₂.", "From 1.15 eV to 2.54 eV, ε₁ is negative for one polarisation and positive for another, and that is the widest of several such stretches. But to count as hyperbolic it has to be larger in size than ε₂ in both, and no such range is 0.05 eV wide. Within that stretch it comes nearest at 1.56 eV, where ε is 10 + 8.3i along a, 12 + 13i along b and −7.3 + 22i along c."]}, "run_times": {"this_property": ["r²SCAN single point with independent-particle optics (11 atoms, 240 k-points, 216 bands, k·p interpolation between the k-points): 4.6 min on 4 vCPUs (AMD EPYC)."]}}